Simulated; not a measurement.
{"formula": "ZnGa2GeN4", "space_group": "I-42m", "property": "point defect", "of": {"defect": "C on N's site"}, "method": {"name": "DD-RSH-CAM supercell at one k-point, with the atoms held where r²SCAN left them after a search in PBEsol, and corrected for its size", "program": "VASP 6.6.1, with our DFT code for the band gap and the permittivities, and pydefect 0.10.1 for the correction", "known_error": "Four deep acceptors' levels were 0.4 to 1.2 eV deeper than measured."}, "notes": ["Charges from +1 to −1 were calculated, in a supercell of 80 atoms whose images lie 10.0 Å apart. There, at one mean-value k-point, away from Γ, VASP relaxed nine defect structures with PBEsol, and then, with r²SCAN, the best at each charge that the defect held. A relaxation stops, often at its first step in the second functional, once it is predicted to gain under 4 meV more in the first or 8 meV in the second, and that gain is counted. One that runs out of steps may have up to 50 meV left. The size correction (after Kumagai and Oba) uses a static permittivity of 9.9 to 10.1 by axis.", "VASP then ran DD-RSH-CAM on four of the defect's structures and on the perfect cell, with the atoms held. Those are the states that were stable in r²SCAN or might become so, and the hybrid hasn't tested any other charge. The valence-band top is the perfect cell's highest level, moved by r²SCAN's step from its k-point to the true top, and the gap of 3.4 eV is DD-RSH-CAM's by our DFT code. DD-RSH-CAM's share of exact exchange falls from 100% at short range to 18% at long range, which is the inverse of the crystal's electronic permittivity, and is half way between at 0.3 Å.", "Only the nearest neighbours are listed, so longer bonds may be left out.", "The remaining notes are on the crystal's structure and ground state.", "The gap in r²SCAN is typically 20 to 30% too narrow, by our tests."], "caution": "Some of these results are doubtful; see the notes after them.", "values": {"host_band_gap_eV": 3.43, "stable_charges": [1, 0, -1], "transition_levels": [{"charges": "+1/0", "above_valence_band_eV": 0.14, "below_conduction_band_eV": 3.29}, {"charges": "0/-1", "above_valence_band_eV": 1.69, "below_conduction_band_eV": 1.74}]}, "structure": {"cell": {"a": 4.524, "c": 8.867}, "sites": [["Zn", "2a", 0, 0, 0], ["Ga", "4d", 0, 0.5, 0.25], ["Ge", "2b", 0, 0, 0.5], ["N", "8i", 0.234, 0.234, 0.3748]], "relaxed_in": "r²SCAN", "starting_structure": "a calculated one from the Alexandria database"}, "ground_state": {"method": "r²SCAN", "program": "our DFT code", "energy_above_hull_meV_per_atom": 6, "magnetic_order": "none"}, "notes_on_the_results": {"notes": ["As the Fermi level rises through the gap, the defect's charge goes from +1 to 0, then −1. (+1/0) lies 0.14 eV above the valence-band top and 3.29 eV below the conduction-band bottom. (0/−1) lies 1.69 eV above the valence-band top and 1.74 eV below the conduction-band bottom.", "Counting from the valence-band top, the study from r²SCAN's energies, in HSE06's gap of 3.0 eV, has (+1/0) at 0.20 eV; (0/−1) at 1.34 eV. That puts (+1/0) 2.79 eV and (0/−1) 1.65 eV below HSE06's conduction-band bottom.", "At a charge of −1, it has 1 Ge at 1.87 Å, 2 Ga at 1.93 Å and 1 Zn at 1.98 Å, where N had 1 Ge at 1.86 Å, 2 Ga at 1.95 Å and 1 Zn at 2.03 Å. At a charge of 0, with one unpaired electron and 47% of the atoms' spin on one C, it has 1 Ge at 1.91 Å, 2 Ga at 1.96 Å and 1 Zn at 2.11 Å, where N had 1 Ge at 1.86 Å, 2 Ga at 1.95 Å and 1 Zn at 2.03 Å. At a charge of +1, it has 1 Ge at 1.93 Å, 2 Ga at 1.97 Å and 1 Zn at 2.17 Å, where N had 1 Ge at 1.86 Å, 2 Ga at 1.95 Å and 1 Zn at 2.03 Å.", "At a charge of +1, DD-RSH-CAM leaves a force of 1.2 eV/Å, net of any in the perfect cell, on an atom, so that state might gain up to some tenths of an eV by relaxing."]}, "run_times": {"this_property": ["Our DFT code, r²SCAN DFPT permittivity and Born charges with their ground state (8 atoms, 147 k-points, further k-points of its own for the field's response): 20 s on 4 vCPUs (AMD EPYC).", "Our DFT code, RPA@r²SCAN dielectric matrix at one q-point with its ground state (8 atoms, 9 k-points, 815 empty bands, 150 eV screening cutoff): 16 s on 4 vCPUs (AMD EPYC).", "Our DFT code, DD-RSH-CAM single point (8 atoms, 5×5×5 k-mesh): 13 s on 16 vCPUs (AMD EPYC).", "Our DFT code, r²SCAN single point (8 atoms, 5×5×5 k-mesh): 7 s on 4 vCPUs (AMD EPYC).", "Our DFT code, HSE06 single point (8 atoms, 5×5×5 k-mesh): 13 s on 16 vCPUs (AMD EPYC).", "Our DFT code, r²SCAN single point with band energies (8 atoms, 245 k-points, bands at 4 k-points): 8 s on 4 vCPUs (AMD EPYC).", "Our DFT code, r²SCAN DFPT Γ-point phonons, permittivity and Born charges with their ground state (8 atoms, 147 k-points, further k-points of its own for the field's response): 83 s on 4 vCPUs (Intel Xeon Platinum 8488C).", "pydefect, finite-size charge corrections, 17 runs: 2 to 4 s each on 4 vCPUs, summing to 46 s.", "Its runs, timed or not, include those on the perfect crystal, and the semilocal search for the defect's structures."]}}